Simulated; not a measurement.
{"series": "A molecule breaks one of a surface atom's bonds (the etchant: HF; the proton's relay: HF; the surface: α-quartz SiO₂(0001) with 9.7 geminal silanols per nm²; the site: 1; the bond: to *O (a back bond); the atom's bonds to the solid: 2)", "what_changes": "the atom's end groups", "about": "These values are gathered from the members' own records, and the series may have further members that aren't given here. A pair of members is compared in the methods that have both. The methods disagree on it if two put it in opposite orders, each by more than any stated margin, and it's otherwise too close to tell if one is within that margin. Signs are counted likewise. A percentage is null where the mean size is within the margin. Agreement between methods doesn't show that they're right.", "quantities": [{"quantity": "the barrier from the lowest earlier minimum on the surface to the saddle, in eV", "methods_and_checks": ["Plane-wave PAW DFT on slabs in the DFT code, with no zero-point terms. A learned potential proposed the structures, r²SCAN+rVV10 converged them, and any other method is a single point on those. Where 17 saddles from the same search were set against experiments, mostly for small molecules on silicon and metals, r²SCAN+rVV10's energy from the gas was off by 0.38 eV on average (70% of their mean size), and too low in 16. Against seven measured activation energies of eliminations from silanes, halodisilanes and germanes in the gas, r²SCAN+rVV10 with zero-point terms was off by 0.18 eV on average (8%), and missed our mark on the changes between like reactions (0.28 eV off, or about 100% of their mean size). On those molecules ωB97M-V (7%) and CCSD(T) (5%) met our marks. The highest step of one atom's removal didn't predict the measured activation energies of eight whole etches of Si and SiO₂, and missed our mark. Three of those, all by halogens or their atoms, had a stage for which no path to a stable product was found, and the other five were off by 0.8 eV on average (about 80%). RPBE has no dispersion term, so can put a state that dispersion binds, as it does a large adsorbed molecule, far too high. The methods' agreement is therefore also counted without it. A value “on a cluster” is a hybrid's on the slab, corrected to the named method on a cluster that is cut from it, and so isn't independent of that hybrid's."], "members": [{"member": "(OH)₂", "note": "Its own record lists a doubt. The path's start lies 0.47 eV above the adsorbed complex. No path up to it was converged, so a higher saddle may lie there.", "r²SCAN+rVV10": 1.51, "CCSD(T) on a cluster": 1.62, "HSE06-D3(BJ)": 1.82, "rev-vdW-DF2": 1.68, "RPBE": 2.02, "ωB97M-V": 1.5}, {"member": "F(OH)", "note": "Its own record lists a doubt. Its saddle is very loose, or another motion's. A proton is held on the way by the surface's own O, so the surface helps this path as a base or a relay would. The relay gives its proton to a neighbouring silanol, which delivers it at saddle 3, without the relay. Over saddle 2 the five-coordinate Si pseudorotates, which puts the leaving O on its axis, while the relay moves to another silanol. ", "r²SCAN+rVV10": 1.18, "CCSD(T) on a cluster": 1.39, "HSE06-D3(BJ)": 1.37, "rev-vdW-DF2": 1.25, "RPBE": 1.52, "ωB97M-V": 1.28}, {"member": "F₂", "note": "A proton is held on the way by the surface's own O, so the surface helps this path as a base or a relay would. ", "r²SCAN+rVV10": 0.79, "CCSD(T) on a cluster": 1.05, "HSE06-D3(BJ)": 1.02, "rev-vdW-DF2": 0.92, "RPBE": 1.43, "ωB97M-V": 0.88}], "agreement": {"margin": 0.03, "all methods but CCSD(T) on a cluster and RPBE": {"on_each_member's_sign": {"agree": 3, "disagree": 0}, "on_each_pair's_order": {"agree": 3, "disagree": 0}}, "all methods": {"on_each_member's_sign": {"agree": 3, "disagree": 0}, "on_each_pair's_order": {"agree": 3, "disagree": 0}}, "HSE06-D3(BJ) against r²SCAN+rVV10": {"on_each_member's_sign": {"agree": 3, "disagree": 0}, "on_each_pair's_order": {"agree": 3, "disagree": 0}, "mean_difference": 0.243, "mean_absolute_difference_as_percent_of_the_mean_size": 21.0, "mean_absolute_difference_in_changes_between_members_as_percent_of_their_mean_size": 16.7}, "rev-vdW-DF2 against r²SCAN+rVV10": {"on_each_member's_sign": {"agree": 3, "disagree": 0}, "on_each_pair's_order": {"agree": 3, "disagree": 0}, "mean_difference": 0.123, "mean_absolute_difference_as_percent_of_the_mean_size": 10.6, "mean_absolute_difference_in_changes_between_members_as_percent_of_their_mean_size": 13.9}, "ωB97M-V against r²SCAN+rVV10": {"on_each_member's_sign": {"agree": 3, "disagree": 0}, "on_each_pair's_order": {"agree": 3, "disagree": 0}, "mean_difference": 0.06, "mean_absolute_difference_as_percent_of_the_mean_size": 5.7, "mean_absolute_difference_in_changes_between_members_as_percent_of_their_mean_size": 15.3}, "CCSD(T) on a cluster against r²SCAN+rVV10": {"on_each_member's_sign": {"agree": 3, "disagree": 0}, "on_each_pair's_order": {"agree": 3, "disagree": 0}, "mean_difference": 0.193, "mean_absolute_difference_as_percent_of_the_mean_size": 16.7, "mean_absolute_difference_in_changes_between_members_as_percent_of_their_mean_size": 20.8}, "RPBE against r²SCAN+rVV10": {"on_each_member's_sign": {"agree": 3, "disagree": 0}, "on_each_pair's_order": {"agree": 3, "disagree": 0}, "mean_difference": 0.497, "mean_absolute_difference_as_percent_of_the_mean_size": 42.8, "mean_absolute_difference_in_changes_between_members_as_percent_of_their_mean_size": 41.7}}}, {"quantity": "the largest rise on the whole way from the reactants to the products, any desorption included, in eV", "methods_and_checks": ["Plane-wave PAW DFT on slabs in the DFT code, with no zero-point terms. A learned potential proposed the structures, r²SCAN+rVV10 converged them, and any other method is a single point on those. Where 17 saddles from the same search were set against experiments, mostly for small molecules on silicon and metals, r²SCAN+rVV10's energy from the gas was off by 0.38 eV on average (70% of their mean size), and too low in 16. Against seven measured activation energies of eliminations from silanes, halodisilanes and germanes in the gas, r²SCAN+rVV10 with zero-point terms was off by 0.18 eV on average (8%), and missed our mark on the changes between like reactions (0.28 eV off, or about 100% of their mean size). On those molecules ωB97M-V (7%) and CCSD(T) (5%) met our marks. The highest step of one atom's removal didn't predict the measured activation energies of eight whole etches of Si and SiO₂, and missed our mark. Three of those, all by halogens or their atoms, had a stage for which no path to a stable product was found, and the other five were off by 0.8 eV on average (about 80%). RPBE has no dispersion term, so can put a state that dispersion binds, as it does a large adsorbed molecule, far too high. The methods' agreement is therefore also counted without it. A value “on a cluster” is a hybrid's on the slab, corrected to the named method on a cluster that is cut from it, and so isn't independent of that hybrid's."], "members": [{"member": "(OH)₂", "note": "Its own record lists a doubt.", "r²SCAN+rVV10": 1.51, "CCSD(T) on a cluster": 1.62, "HSE06-D3(BJ)": 1.82, "rev-vdW-DF2": 1.68, "RPBE": 2.02, "ωB97M-V": 1.5}, {"member": "F(OH)", "note": "Its own record lists a doubt. Its saddle is very loose, or another motion's. A proton is held on the way by the surface's own O, so the surface helps this path as a base or a relay would. The relay gives its proton to a neighbouring silanol, which delivers it at saddle 3, without the relay. Over saddle 2 the five-coordinate Si pseudorotates, which puts the leaving O on its axis, while the relay moves to another silanol. ", "r²SCAN+rVV10": 1.18, "CCSD(T) on a cluster": 1.39, "HSE06-D3(BJ)": 1.37, "rev-vdW-DF2": 1.25, "RPBE": 1.52, "ωB97M-V": 1.28}, {"member": "F₂", "note": "A proton is held on the way by the surface's own O, so the surface helps this path as a base or a relay would. ", "r²SCAN+rVV10": 0.79, "CCSD(T) on a cluster": 1.05, "HSE06-D3(BJ)": 1.02, "rev-vdW-DF2": 0.92, "RPBE": 1.43, "ωB97M-V": 0.88}], "agreement": {"margin": 0.03, "all methods but CCSD(T) on a cluster and RPBE": {"on_each_member's_sign": {"agree": 3, "disagree": 0}, "on_each_pair's_order": {"agree": 3, "disagree": 0}}, "all methods": {"on_each_member's_sign": {"agree": 3, "disagree": 0}, "on_each_pair's_order": {"agree": 3, "disagree": 0}}, "HSE06-D3(BJ) against r²SCAN+rVV10": {"on_each_member's_sign": {"agree": 3, "disagree": 0}, "on_each_pair's_order": {"agree": 3, "disagree": 0}, "mean_difference": 0.243, "mean_absolute_difference_as_percent_of_the_mean_size": 21.0, "mean_absolute_difference_in_changes_between_members_as_percent_of_their_mean_size": 16.7}, "rev-vdW-DF2 against r²SCAN+rVV10": {"on_each_member's_sign": {"agree": 3, "disagree": 0}, "on_each_pair's_order": {"agree": 3, "disagree": 0}, "mean_difference": 0.123, "mean_absolute_difference_as_percent_of_the_mean_size": 10.6, "mean_absolute_difference_in_changes_between_members_as_percent_of_their_mean_size": 13.9}, "ωB97M-V against r²SCAN+rVV10": {"on_each_member's_sign": {"agree": 3, "disagree": 0}, "on_each_pair's_order": {"agree": 3, "disagree": 0}, "mean_difference": 0.06, "mean_absolute_difference_as_percent_of_the_mean_size": 5.7, "mean_absolute_difference_in_changes_between_members_as_percent_of_their_mean_size": 15.3}, "CCSD(T) on a cluster against r²SCAN+rVV10": {"on_each_member's_sign": {"agree": 3, "disagree": 0}, "on_each_pair's_order": {"agree": 3, "disagree": 0}, "mean_difference": 0.193, "mean_absolute_difference_as_percent_of_the_mean_size": 16.7, "mean_absolute_difference_in_changes_between_members_as_percent_of_their_mean_size": 20.8}, "RPBE against r²SCAN+rVV10": {"on_each_member's_sign": {"agree": 3, "disagree": 0}, "on_each_pair's_order": {"agree": 3, "disagree": 0}, "mean_difference": 0.497, "mean_absolute_difference_as_percent_of_the_mean_size": 42.8, "mean_absolute_difference_in_changes_between_members_as_percent_of_their_mean_size": 41.7}}}, {"quantity": "the saddle's energy from the gas, in eV", "methods_and_checks": ["Plane-wave PAW DFT on slabs in the DFT code, with no zero-point terms. A learned potential proposed the structures, r²SCAN+rVV10 converged them, and any other method is a single point on those. Where 17 saddles from the same search were set against experiments, mostly for small molecules on silicon and metals, r²SCAN+rVV10's energy from the gas was off by 0.38 eV on average (70% of their mean size), and too low in 16. Against seven measured activation energies of eliminations from silanes, halodisilanes and germanes in the gas, r²SCAN+rVV10 with zero-point terms was off by 0.18 eV on average (8%), and missed our mark on the changes between like reactions (0.28 eV off, or about 100% of their mean size). On those molecules ωB97M-V (7%) and CCSD(T) (5%) met our marks. The highest step of one atom's removal didn't predict the measured activation energies of eight whole etches of Si and SiO₂, and missed our mark. Three of those, all by halogens or their atoms, had a stage for which no path to a stable product was found, and the other five were off by 0.8 eV on average (about 80%). RPBE has no dispersion term, so can put a state that dispersion binds, as it does a large adsorbed molecule, far too high. The methods' agreement is therefore also counted without it. A value “on a cluster” is a hybrid's on the slab, corrected to the named method on a cluster that is cut from it, and so isn't independent of that hybrid's."], "members": [{"member": "(OH)₂", "note": "Its own record lists a doubt.", "r²SCAN+rVV10": 0.35, "CCSD(T) on a cluster": 0.72, "HSE06-D3(BJ)": 0.71, "rev-vdW-DF2": 0.57, "RPBE": 1.42, "ωB97M-V": 0.57}, {"member": "F(OH)", "note": "Its own record lists a doubt. Its saddle is very loose, or another motion's. A proton is held on the way by the surface's own O, so the surface helps this path as a base or a relay would. The relay gives its proton to a neighbouring silanol, which delivers it at saddle 3, without the relay. Over saddle 2 the five-coordinate Si pseudorotates, which puts the leaving O on its axis, while the relay moves to another silanol. ", "r²SCAN+rVV10": -0.01, "CCSD(T) on a cluster": 0.41, "HSE06-D3(BJ)": 0.28, "rev-vdW-DF2": 0.15, "RPBE": 0.86, "ωB97M-V": 0.27}, {"member": "F₂", "note": "A proton is held on the way by the surface's own O, so the surface helps this path as a base or a relay would. ", "r²SCAN+rVV10": -0.41, "CCSD(T) on a cluster": 0.06, "HSE06-D3(BJ)": -0.08, "rev-vdW-DF2": -0.19, "RPBE": 0.75, "ωB97M-V": -0.15}], "agreement": {"margin": 0.03, "all methods but CCSD(T) on a cluster and RPBE": {"on_each_member's_sign": {"agree": 2, "disagree": 0, "too_close_to_tell": 1}, "on_each_pair's_order": {"agree": 3, "disagree": 0}}, "all methods": {"on_each_member's_sign": {"agree": 1, "disagree": 1, "too_close_to_tell": 1}, "on_each_pair's_order": {"agree": 3, "disagree": 0}}, "HSE06-D3(BJ) against r²SCAN+rVV10": {"on_each_member's_sign": {"agree": 2, "disagree": 0, "too_close_to_tell": 1}, "on_each_pair's_order": {"agree": 3, "disagree": 0}, "mean_difference": 0.327, "mean_absolute_difference_as_percent_of_the_mean_size": 127.3, "mean_absolute_difference_in_changes_between_members_as_percent_of_their_mean_size": 9.2}, "rev-vdW-DF2 against r²SCAN+rVV10": {"on_each_member's_sign": {"agree": 2, "disagree": 0, "too_close_to_tell": 1}, "on_each_pair's_order": {"agree": 3, "disagree": 0}, "mean_difference": 0.2, "mean_absolute_difference_as_percent_of_the_mean_size": 77.9, "mean_absolute_difference_in_changes_between_members_as_percent_of_their_mean_size": 7.9}, "ωB97M-V against r²SCAN+rVV10": {"on_each_member's_sign": {"agree": 2, "disagree": 0, "too_close_to_tell": 1}, "on_each_pair's_order": {"agree": 3, "disagree": 0}, "mean_difference": 0.253, "mean_absolute_difference_as_percent_of_the_mean_size": 98.7, "mean_absolute_difference_in_changes_between_members_as_percent_of_their_mean_size": 7.9}, "CCSD(T) on a cluster against r²SCAN+rVV10": {"on_each_member's_sign": {"agree": 1, "disagree": 1, "too_close_to_tell": 1}, "on_each_pair's_order": {"agree": 3, "disagree": 0}, "mean_difference": 0.42, "mean_absolute_difference_as_percent_of_the_mean_size": 163.6, "mean_absolute_difference_in_changes_between_members_as_percent_of_their_mean_size": 13.2}, "RPBE against r²SCAN+rVV10": {"on_each_member's_sign": {"agree": 1, "disagree": 1, "too_close_to_tell": 1}, "on_each_pair's_order": {"agree": 3, "disagree": 0}, "mean_difference": 1.03, "mean_absolute_difference_as_percent_of_the_mean_size": 402.6, "mean_absolute_difference_in_changes_between_members_as_percent_of_their_mean_size": 38.2}}}, {"quantity": "the adsorption energy, in eV", "methods_and_checks": ["Plane-wave PAW DFT on slabs in the DFT code, with no zero-point terms. A learned potential proposed the structures, r²SCAN+rVV10 converged them, and any other method is a single point on those. Where 17 saddles from the same search were set against experiments, mostly for small molecules on silicon and metals, r²SCAN+rVV10's energy from the gas was off by 0.38 eV on average (70% of their mean size), and too low in 16. Against seven measured activation energies of eliminations from silanes, halodisilanes and germanes in the gas, r²SCAN+rVV10 with zero-point terms was off by 0.18 eV on average (8%), and missed our mark on the changes between like reactions (0.28 eV off, or about 100% of their mean size). On those molecules ωB97M-V (7%) and CCSD(T) (5%) met our marks. The highest step of one atom's removal didn't predict the measured activation energies of eight whole etches of Si and SiO₂, and missed our mark. Three of those, all by halogens or their atoms, had a stage for which no path to a stable product was found, and the other five were off by 0.8 eV on average (about 80%). RPBE has no dispersion term, so can put a state that dispersion binds, as it does a large adsorbed molecule, far too high. The methods' agreement is therefore also counted without it. A value “on a cluster” is a hybrid's on the slab, corrected to the named method on a cluster that is cut from it, and so isn't independent of that hybrid's."], "members": [{"member": "(OH)₂", "note": "Its own record lists a doubt.", "r²SCAN+rVV10": -1.17, "CCSD(T) on a cluster": -0.9, "HSE06-D3(BJ)": -1.11, "rev-vdW-DF2": -1.1, "RPBE": -0.6, "ωB97M-V": -0.92}, {"member": "F(OH)", "note": "Its own record lists a doubt.", "r²SCAN+rVV10": -1.19, "CCSD(T) on a cluster": -0.98, "HSE06-D3(BJ)": -1.09, "rev-vdW-DF2": -1.1, "RPBE": -0.66, "ωB97M-V": -1.01}, {"member": "F₂", "r²SCAN+rVV10": -1.21, "CCSD(T) on a cluster": -0.99, "HSE06-D3(BJ)": -1.1, "rev-vdW-DF2": -1.12, "RPBE": -0.68, "ωB97M-V": -1.03}], "agreement": {"margin": 0.03, "all methods but CCSD(T) on a cluster and RPBE": {"on_each_member's_sign": {"agree": 3, "disagree": 0}, "on_each_pair's_order": {"agree": 0, "disagree": 0, "too_close_to_tell": 3}}, "all methods": {"on_each_member's_sign": {"agree": 3, "disagree": 0}, "on_each_pair's_order": {"agree": 0, "disagree": 0, "too_close_to_tell": 3}}, "HSE06-D3(BJ) against r²SCAN+rVV10": {"on_each_member's_sign": {"agree": 3, "disagree": 0}, "on_each_pair's_order": {"agree": 0, "disagree": 0, "too_close_to_tell": 3}, "mean_difference": 0.09, "mean_absolute_difference_as_percent_of_the_mean_size": 7.6, "mean_absolute_difference_in_changes_between_members_as_percent_of_their_mean_size": null}, "rev-vdW-DF2 against r²SCAN+rVV10": {"on_each_member's_sign": {"agree": 3, "disagree": 0}, "on_each_pair's_order": {"agree": 0, "disagree": 0, "too_close_to_tell": 3}, "mean_difference": 0.0833, "mean_absolute_difference_as_percent_of_the_mean_size": 7.0, "mean_absolute_difference_in_changes_between_members_as_percent_of_their_mean_size": null}, "ωB97M-V against r²SCAN+rVV10": {"on_each_member's_sign": {"agree": 3, "disagree": 0}, "on_each_pair's_order": {"agree": 1, "disagree": 0, "too_close_to_tell": 2}, "mean_difference": 0.203, "mean_absolute_difference_as_percent_of_the_mean_size": 17.1, "mean_absolute_difference_in_changes_between_members_as_percent_of_their_mean_size": null}, "CCSD(T) on a cluster against r²SCAN+rVV10": {"on_each_member's_sign": {"agree": 3, "disagree": 0}, "on_each_pair's_order": {"agree": 1, "disagree": 0, "too_close_to_tell": 2}, "mean_difference": 0.233, "mean_absolute_difference_as_percent_of_the_mean_size": 19.6, "mean_absolute_difference_in_changes_between_members_as_percent_of_their_mean_size": null}, "RPBE against r²SCAN+rVV10": {"on_each_member's_sign": {"agree": 3, "disagree": 0}, "on_each_pair's_order": {"agree": 1, "disagree": 0, "too_close_to_tell": 2}, "mean_difference": 0.543, "mean_absolute_difference_as_percent_of_the_mean_size": 45.7, "mean_absolute_difference_in_changes_between_members_as_percent_of_their_mean_size": null}}}, {"quantity": "the reaction energy, in eV", "methods_and_checks": ["Plane-wave PAW DFT on slabs in the DFT code, with no zero-point terms. A learned potential proposed the structures, r²SCAN+rVV10 converged them, and any other method is a single point on those. Where 17 saddles from the same search were set against experiments, mostly for small molecules on silicon and metals, r²SCAN+rVV10's energy from the gas was off by 0.38 eV on average (70% of their mean size), and too low in 16. Against seven measured activation energies of eliminations from silanes, halodisilanes and germanes in the gas, r²SCAN+rVV10 with zero-point terms was off by 0.18 eV on average (8%), and missed our mark on the changes between like reactions (0.28 eV off, or about 100% of their mean size). On those molecules ωB97M-V (7%) and CCSD(T) (5%) met our marks. The highest step of one atom's removal didn't predict the measured activation energies of eight whole etches of Si and SiO₂, and missed our mark. Three of those, all by halogens or their atoms, had a stage for which no path to a stable product was found, and the other five were off by 0.8 eV on average (about 80%). RPBE has no dispersion term, so can put a state that dispersion binds, as it does a large adsorbed molecule, far too high. The methods' agreement is therefore also counted without it. A value “on a cluster” is a hybrid's on the slab, corrected to the named method on a cluster that is cut from it, and so isn't independent of that hybrid's."], "members": [{"member": "(OH)₂", "note": "Its own record lists a doubt. It's to the lowest product found, which is at another bond or site than the path. The path's own is -0.02 eV in r²SCAN+rVV10.", "r²SCAN+rVV10": -0.29, "CCSD(T) on a cluster": -0.17, "HSE06-D3(BJ)": -0.12, "rev-vdW-DF2": -0.15, "RPBE": 0.07, "ωB97M-V": -0.21}, {"member": "F(OH)", "note": "Its own record lists a doubt. It's to the lowest product found. The path's own is -0.06 eV in r²SCAN+rVV10.", "r²SCAN+rVV10": -0.4, "CCSD(T) on a cluster": -0.29, "HSE06-D3(BJ)": -0.22, "rev-vdW-DF2": -0.25, "RPBE": -0.04, "ωB97M-V": -0.33}, {"member": "F₂", "r²SCAN+rVV10": -0.45, "CCSD(T) on a cluster": -0.31, "HSE06-D3(BJ)": -0.27, "rev-vdW-DF2": -0.29, "RPBE": 0.08, "ωB97M-V": -0.37}], "agreement": {"margin": 0.03, "all methods but CCSD(T) on a cluster and RPBE": {"on_each_member's_sign": {"agree": 3, "disagree": 0}, "on_each_pair's_order": {"agree": 3, "disagree": 0}}, "all methods": {"on_each_member's_sign": {"agree": 1, "disagree": 2}, "on_each_pair's_order": {"agree": 1, "disagree": 1, "too_close_to_tell": 1}}, "HSE06-D3(BJ) against r²SCAN+rVV10": {"on_each_member's_sign": {"agree": 3, "disagree": 0}, "on_each_pair's_order": {"agree": 3, "disagree": 0}, "mean_difference": 0.177, "mean_absolute_difference_as_percent_of_the_mean_size": 46.5, "mean_absolute_difference_in_changes_between_members_as_percent_of_their_mean_size": 6.3}, "rev-vdW-DF2 against r²SCAN+rVV10": {"on_each_member's_sign": {"agree": 3, "disagree": 0}, "on_each_pair's_order": {"agree": 3, "disagree": 0}, "mean_difference": 0.15, "mean_absolute_difference_as_percent_of_the_mean_size": 39.5, "mean_absolute_difference_in_changes_between_members_as_percent_of_their_mean_size": 12.5}, "ωB97M-V against r²SCAN+rVV10": {"on_each_member's_sign": {"agree": 3, "disagree": 0}, "on_each_pair's_order": {"agree": 3, "disagree": 0}, "mean_difference": 0.0767, "mean_absolute_difference_as_percent_of_the_mean_size": 20.2, "mean_absolute_difference_in_changes_between_members_as_percent_of_their_mean_size": 6.3}, "CCSD(T) on a cluster against r²SCAN+rVV10": {"on_each_member's_sign": {"agree": 3, "disagree": 0}, "on_each_pair's_order": {"agree": 2, "disagree": 0, "too_close_to_tell": 1}, "mean_difference": 0.123, "mean_absolute_difference_as_percent_of_the_mean_size": 32.5, "mean_absolute_difference_in_changes_between_members_as_percent_of_their_mean_size": 18.7}, "RPBE against r²SCAN+rVV10": {"on_each_member's_sign": {"agree": 1, "disagree": 2}, "on_each_pair's_order": {"agree": 1, "disagree": 1, "too_close_to_tell": 1}, "mean_difference": 0.417, "mean_absolute_difference_as_percent_of_the_mean_size": 109.6, "mean_absolute_difference_in_changes_between_members_as_percent_of_their_mean_size": 106.2}}}]}